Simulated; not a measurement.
{"formula": "Y3Cu3Sb4", "space_group": "I-43d", "property": "point defect", "of": {"defect": "Cu on Y's site"}, "method": {"name": "r²SCAN supercell at one k-point, searched from several starting structures in PBEsol, corrected for its size, and set against HSE06's band edges", "program": "VASP 6.6.1, with our DFT code for the band edges and the permittivity, and pydefect 0.10.1 for the correction"}, "notes": ["Charges from 0 to −4 were calculated, in a supercell of 60 atoms whose images lie 9.6 Å apart. There, at one mean-value k-point, away from Γ, VASP relaxed 17 defect structures with PBEsol, and then, with r²SCAN, the best at each charge that the defect held. A relaxation stops, often at its first step in the second functional, once it is predicted to gain under 4 meV more in the first or 8 meV in the second, and that gain is counted. One that runs out of steps may have up to 50 meV left. The size correction (after Kumagai and Oba) uses a static permittivity of 28, from our DFT code's perturbation theory with r²SCAN. That functional gives this crystal a direct gap of only 0.48 eV, so the permittivity is a rough one, from a coarse k-mesh that avoids the points of high symmetry.", "Only the nearest neighbours are listed, so longer bonds may be left out."], "caution": "Some of these results are doubtful; see the notes after them.", "values": {"host_band_gap_eV": 0.63, "stable_charges": [0, -1, -2], "further_charges_may_be_stable": true, "transition_levels": [{"charges": "0/-1", "above_valence_band_eV": 0.01, "below_conduction_band_eV": 0.61, "kind": "shallow acceptor"}, {"charges": "-1/-2", "above_valence_band_eV": 0.05, "below_conduction_band_eV": 0.57, "kind": "shallow acceptor"}], "formation_energy_with_fermi_level_at_valence_band_top_eV": {"0": 1.93, "-1": 1.94, "-2": 1.99}, "formation_energy_with_fermi_level_in_mid_gap_eV": 1.37, "growth_for_these_energies": {"favours_the_defect": "most", "chemical_potentials_from_elements_at_0_K_eV": {"Cu": 0.0, "Y": -2.8}, "in_equilibrium_with": ["the phases into which the crystal would decompose, in its place", "solid YSb from the Materials Project", "solid YCuSb₂ from the Materials Project"]}}, "structure": {"cell": {"a": 9.569}, "sites": [["Y", "12a", 0.375, 0, 0.25], ["Cu", "12b", 0.875, 0, 0.25], ["Sb", "16c", 0.0782, 0.0782, 0.0782]], "relaxed_in": "r²SCAN", "starting_structure": "a calculated one from the Materials Project"}, "ground_state": {"method": "r²SCAN", "program": "our DFT code", "energy_above_hull_meV_per_atom": 8, "magnetic_order": "none"}, "notes_on_the_results": {"notes": ["Aligned by the mean electrostatic potential, HSE06's valence-band top lies 0.18 eV below r²SCAN's, and its conduction-band bottom 0.02 eV above r²SCAN's, whose gap is 0.44 eV with the supercell's settings. These values leave out spin–orbit coupling, which narrows the ground state's gap by 0.09 eV. Unless it is said below, a deep level stays put while those edges move, so its depth changes by that edge's shift.", "The level (0/−1) is shallow: no deeper state of its hole was found by a search that began in PBEsol, and a hydrogen-like model with a calculated band mass of 0.74 free-electron masses binds it by roughly 0.013 eV. The level (−1/−2) is shallow: no deeper state of its hole was found by a search that began in PBEsol, and a hydrogen-like model with a calculated band mass of 0.74 free-electron masses binds it by roughly 0.053 eV.", "At a charge of −2, it has 4 Sb at 2.47 to 3.36 Å and 3 Cu at 2.54 to 3.01 Å, where Y had 4 Cu at 2.93 Å and 8 Sb at 3.26 to 3.37 Å (of which 1 Cu is now 4.41 Å away and 4 Sb are now 4.05 to 4.77 Å away), and lies 1.6 Å off the site.", "These energies put the crystal 8 meV per atom above its competing phases of other formulas, which is within the functional's error, so it is taken as level with them, which narrows the chemical potentials' range or fixes them.", "Where Cu has a partly filled d or f shell, its levels are less sure, since r²SCAN misplaces such a shell. No run was made at a positive charge, since the search stops where PBEsol shows no level of the defect's own for more holes, so such a state isn't ruled out.", "The remaining notes are on the crystal's structure and ground state.", "In r²SCAN, a gap as narrow as this crystal's is often half the real one, or less."], "on_the_method": {"known_error": "This sort of defect wasn't checked systematically, but donors' levels deeper than 0.1 eV were 0.4 eV from measured ones on average, and anion vacancies' 0.6 eV; formation energies were 0.5 eV off for Schottky and Frenkel pairs, nearly all in halides, and a like calculation of neutral oxygen vacancies was 0.8 eV off."}}, "run_times": {"this_property": ["Our DFT code, r²SCAN single point (20 atoms, 3×3×3 k-mesh): 8 s on 4 vCPUs (Intel Xeon 6975P-C).", "Our DFT code, HSE06 single point with band energies (20 atoms, 32 k-points, bands at 1 k-point): 2.5 min on 16 vCPUs (AMD EPYC).", "Our DFT code, r²SCAN single point with band energies (20 atoms, 4×4×4 k-mesh, bands at 4 k-points): 22 s on 4 vCPUs (AMD EPYC).", "Our DFT code, r²SCAN DFPT permittivity and Born charges with their ground state (20 atoms, 3×3×3 k-mesh): 4.9 min on 16 vCPUs (AMD EPYC).", "Our DFT code, r²SCAN DFPT Γ-point phonons with their ground state (20 atoms, 3×3×3 k-mesh): 21 min on 16 vCPUs (AMD EPYC).", "pydefect, finite-size charge corrections, 15 runs: 2 to 3 s each on 4 vCPUs, summing to 31 s.", "Its runs, timed or not, include those on the perfect crystal, and any on an element, but not those behind its hull of competing phases."]}}